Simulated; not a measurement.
{"formula": "Si(CN2)2", "space_group": "Pn-3m", "property": "surface energy and band edges", "of": {"face": "(1 0 0)", "terminations": ["2 N, with 2 C at 0.69 Å beneath it as cut", "Si, with 2 N at 0.97 Å beneath it as cut"]}, "method": {"name": "r²SCAN on a slab", "program": "dft"}, "notes": ["The cut breaks 4.5 Si–N (1.68 Å) bonds per nm², for the two new faces together.", "The slab's two sides differ, so its energy and stress are their means, and any pair of numbers is in the order of the terminations.", "The slab is bare and stoichiometric. A learned potential (PET-OMat) chose its cut.", "The remaining notes are on the crystal's structure and ground state.", "The gap in r²SCAN is typically 20 to 30% too narrow, by our tests."], "caution": "Some of these results are doubtful; see the notes after them.", "values": {"mean_surface_energy_J_per_m2": null, "ionisation_energy_eV": null, "electron_affinity_eV": null}, "structure": {"origin_choice": 2, "cell": {"a": 6.641}, "sites": [["Si", "2a", 0.25, 0.25, 0.25], ["C", "4b", 0, 0, 0], ["N", "8e", 0.1043, 0.1043, 0.1043]], "relaxed_in": "r²SCAN", "starting_structure": "a calculated one from the Materials Project", "slab": {"atoms": 42, "thickness_A": 19.9, "surface_cell": {"a": 6.64, "b": 6.64, "gamma": 90.0}}}, "ground_state": {"method": "r²SCAN", "program": "dft", "energy_above_hull_meV_per_atom": 222, "magnetic_order": "none"}, "notes_on_the_results": {"notes": ["As cut, the slab has an electric field inside, from a polar cut or from charge that passes between its sides, and it wasn't relaxed. Another termination of this face needn't have one. Such a field tilts a slab's levels, and makes its energy depend on its thickness. So its figures are unreliable, and none is given as a value."], "on_the_method": {"known_error": "None applies, since it gives no value."}}, "run_times": {"this_property": ["The learned potential PET-OMat, first guess at the structure, which DFT may not use (14 atoms): 10 s on 4 vCPUs (Intel Xeon).", "The learned potential PET-OMat, screening and relaxations of candidate slabs, 4 runs (at most 128 atoms): from 7.0 min (1 face) to 17 min (7 faces) on 16 vCPUs, summing to 41 min.", "r²SCAN relaxation in a fixed cell, 4 runs (cell with vacuum): from 2.9 min (42 atoms, 4 k-points, 18 steps) to 26 min (84 atoms, 16 k-points, 18 steps) on 16 vCPUs (AMD EPYC), summing to 41 min.", "r²SCAN single point, 8 runs: from 4 s (14 atoms, 4×4×4 k-mesh) to 51 s (14 atoms, 792 k-points) on 4 vCPUs (AMD EPYC), summing to 2.8 min.", "r²SCAN single point, 10 runs: from 16 s (28 atoms, 360 k-points) to 14 min (84 atoms, 36 k-points, cell with vacuum) on 16 vCPUs (AMD EPYC), summing to 34 min.", "r²SCAN single point with band energies (84 atoms, 36 k-points, bands at 8 k-points, cell with vacuum): 5.8 min on 16 vCPUs (AMD EPYC).", "r²SCAN single point with band energies, 2 runs (14 atoms, bands at 1 k-point): 4 s (3×3×3 k-mesh) and 4 s (32 k-points) on 4 vCPUs (AMD EPYC).", "HSE06 single point with band energies (14 atoms, 3×3×3 k-mesh, bands at 4 k-points): 28 s on 16 vCPUs (AMD EPYC).", "HSE06 single point (56 atoms, 9 k-points, cell with vacuum): 35 min on 16 vCPUs (AMD EPYC).", "Together these used 42 vCPU-hours.", "These runs were for 5 cuts of its faces together."]}}